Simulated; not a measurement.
{"formula": "RuPt2", "space_group": "Cmcm", "property": "relaxed structure and formation energy", "method": {"name": "r²SCAN", "program": "dft", "known_error": "On alloys and other crystals with few anions or none in our tests, it missed measured formation enthalpies by 0.05 eV per atom and volumes by 1.5% on average. Its competing phases and elements may have used any of our builds. Put on one zero, their energies agreed within 0.13 meV per atom in nine of ten, but about one magnetic run in fifty ended in another state."}, "notes": ["A learned potential took the relaxation's first steps, and DFT finished it. No distortion of lower symmetry was looked for, except any that an order of spins or orbitals brings, so the crystal may be unstable against one.", "The values with spin–orbit coupling rest on a further run, with no atom moved and the spins started along c. All the others leave it out.", "The hull is built from a list of measured and predicted phases of these elements, in the same method. Most of those were relaxed by a learned potential and then loosely by DFT, which in a few left the potential's cell as it was.", "In our tests the cohesive energies of 22 transition metals missed by 0.4 eV per atom on average, and a compound carries its elements' errors in proportion.", "The states at the Fermi level are averaged over about 0.1 eV.", "A label such as Pt1 counts that element's sites, in the structure's order.", "The formation energy is relative to hcp Ru and fcc Pt.", "The magnetic orders were compared without spin–orbit coupling, which is strong on Ru, and can change which is lowest."], "caution": "Some of these results are doubtful; see the notes after them.", "values": {"formation_energy_eV_per_atom": 0.018, "energy_above_hull_meV_per_atom": 43, "cohesive_energy_eV_per_atom": 5.87, "band_gap_eV": 0.0, "states_at_fermi_level_per_eV_per_atom": 1.14, "unenhanced_sommerfeld_coefficient_mJ_per_K2_per_mol_of_atoms": 2.69, "density_g_per_cm3": 18.45, "volume_Å3_per_atom": 14.74, "magnetic_order": "antiferromagnetic", "kind_of_order_is_decided_in_this_method": true, "net_moment_μB_per_formula_unit": 0.0, "formation_energy_with_spin_orbit_eV_per_atom": 0.018, "band_gap_with_spin_orbit_eV": 0.0, "states_at_fermi_level_with_spin_orbit_per_eV_per_atom": 1.08, "dimensions_of_bonding": 3, "is_polar": false, "nearest_neighbours_Å": {"Ru–Ru": 2.67, "Ru–Pt": 2.69, "Pt–Pt": 2.71}, "neighbours": {"Ru": "2 Ru at 2.67 Å and 10 Pt at 2.69 to 2.81 Å [cuboctahedron]", "Pt1": "6 Ru (2 at 2.69 and 4 at 2.75 Å) and 6 Pt (2 at 2.71, 2 at 2.77 and 2 at 2.79 Å) [cuboctahedron]", "Pt2": "8 Pt (4 at 2.75, 2 at 2.77 and 2 at 2.79 Å) and 4 Ru (2 at 2.78 and 2 at 2.81 Å) [cuboctahedron]"}, "lowest_mixture_of_other_formulas": [{"formula": "RuPt", "space_group": "P4/nmm", "share_of_atoms": 0.667, "formation_energy_eV_per_atom": -0.037, "structure_is_from": "Alexandria"}, {"formula": "Pt", "share_of_atoms": 0.333}], "energy_above_that_mixture_meV_per_atom": 43}, "structure": {"cell": {"a": 3.885, "b": 11.714, "c": 3.886}, "sites": [["Ru", "4c", 0, 0.078, 0.25], ["Pt", "4c", 0, 0.4197, 0.25], ["Pt", "4c", 0, 0.7484, 0.25]], "relaxed_in": "r²SCAN", "before_relaxation": {"source": "a calculated one from the Alexandria database", "space_group": "Cmcm", "cell": {"a": 3.896, "b": 11.842, "c": 3.915}, "sites": [["Ru", "4c", 0, 0.079, 0.25], ["Pt", "4c", 0, 0.4204, 0.25], ["Pt", "4c", 0, 0.7484, 0.25]]}}, "notes_on_the_results": {"notes": ["Another structure of this formula, one from Alexandria in space group I4/mmm, lies 15 meV per atom below the crystal. That structure has a formation energy of 0.004 eV per atom and 14.7 Å³ per atom, and is listed with 3 atoms in its primitive cell. On its own mesh of k-points, that structure's gap is zero in r²SCAN.", "Only some starts reach its moments, and DFT often gives such a metal moments that the real one lacks, so this one's may not be real."]}, "run_times": {"relaxation_and_ground_state": ["The learned potential PET-MAD, first guess at the structure, which DFT may not use (6 atoms): 12 s on 4 vCPUs (AMD EPYC).", "r²SCAN single point, 20 runs: from 11 s (6 atoms, 378 k-points, light settings) to 58 s (12 atoms, 200 k-points, spin-polarised, light settings) on 4 vCPUs (Intel Xeon), summing to 8.1 min.", "r²SCAN single point, 6 runs (12 atoms, spin-polarised): from 23 s (189 k-points, light settings) to 32 s (640 k-points) on 16 vCPUs (Intel Xeon), summing to 2.8 min.", "r²SCAN relaxation, 2 runs (6 atoms, 400 k-points, 5 steps): 17 to 18 s each on 4 vCPUs (Intel Xeon).", "r²SCAN relaxation, 3 runs: from 11 s (6 atoms, 972 k-points, 3 steps) to 77 s (12 atoms, 640 k-points, spin-polarised, 4 steps) on 16 vCPUs (Intel Xeon), summing to 2.0 min.", "r²SCAN single point with band energies (12 atoms, 640 k-points, bands at 356 k-points, spin-polarised): 77 s on 16 vCPUs (Intel Xeon).", "r²SCAN single point with density of states (12 atoms, 120 k-points, 960-point k-mesh for the density of states, spin-polarised): 15 s on 16 vCPUs (AMD EPYC).", "r²SCAN+SOC single point with density of states (12 atoms, 120 k-points, 960-point k-mesh for the density of states): 2.9 min on 16 vCPUs (Intel Xeon).", "Together these used 3.0 vCPU-hours."]}}